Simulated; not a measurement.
{"formula": "Na3ScF6", "space_group": "P2_1/c", "property": "dielectric response", "method": {"name": "r²SCAN perturbation theory, at 0 K", "program": "dft"}, "notes": ["The indices and the reflectance, at normal incidence, hold well below the gap and above the vibrations, and the polarisability is by Clausius and Mossotti's relation. A single permittivity is a mean over directions, and the single index and the reflectance follow from the mean electronic permittivity. The principal indices are listed lowest first, and the birefringence is their spread.", "Tensors have x along a and y in the plane of a and b, and a Born tensor is that of the atom at its site's listed position, with a row for each direction of the field. An element's sites are numbered in the structure's order.", "The listed frequencies are harmonic, at Γ and transverse, with each degenerate set given once. Stability away from Γ wasn't calculated.", "The remaining notes are on the crystal's structure and ground state.", "The gap of a halide in r²SCAN is typically 25 to 35% too narrow, by our tests."], "caution": "Some of these results are doubtful; see the notes after them.", "structure": {"cell": {"a": 5.536, "b": 5.792, "c": 9.666, "beta": 123.73}, "sites": [["Na", "2a", 0, 0, 0], ["Na", "4e", 0.221, 0.0596, 0.7399], ["Sc", "2d", 0.5, 0, 0.5], ["F", "4e", 0.1474, 0.1792, 0.4455], ["F", "4e", 0.2483, 0.7137, 0.4198], ["F", "4e", 0.3966, 0.0682, 0.2681]], "relaxed_in": "r²SCAN", "starting_structure": "a measured one from the Crystallography Open Database"}, "values": {"static_permittivity": null, "electronic_permittivity": 1.98, "ionic_permittivity": null, "refractive_index": 1.41, "principal_refractive_indices": [1.406, 1.407, 1.414], "birefringence": 0.008, "reflectance_below_the_gap": 0.029, "electronic_polarisability_Å3_per_formula_unit": 7.6, "static_permittivity_tensor": null, "electronic_permittivity_tensor": [[1.99, 0, 0.01], [0, 1.98, 0], [0.01, 0, 1.98]], "born_charges_e": [{"site": "Na1", "mean": 1.09, "tensor": [[1.08, 0.04, -0.06], [-0.05, 1.11, 0.01], [0.06, 0.04, 1.09]]}, {"site": "Na2", "mean": 1.07, "tensor": [[1.07, 0.01, 0.03], [0.03, 1.06, 0.01], [-0.01, 0.05, 1.07]]}, {"site": "Sc", "mean": 3.3, "tensor": [[3.37, 0.04, 0.06], [0, 3.25, -0.04], [0.03, 0, 3.29]]}, {"site": "F1", "mean": -1.09, "tensor": [[-1.36, 0.32, -0.12], [0.33, -1.03, 0.1], [-0.12, 0.08, -0.87]]}, {"site": "F2", "mean": -1.09, "tensor": [[-1.01, -0.3, -0.14], [-0.3, -1.36, -0.23], [-0.14, -0.22, -0.91]]}, {"site": "F3", "mean": -1.08, "tensor": [[-0.92, -0.03, 0.23], [-0.01, -0.84, 0.16], [0.23, 0.14, -1.47]]}], "infrared_active_frequencies_cm-1": [25, 54, 108, 118, 121, 133, 140, 146, 147, 161, 178, 185, 202, 204, 211, 220, 234, 236, 246, 255, 258, 266, 268, 300, 303, 319, 331, 446, 458, 464, 490, 499, 517], "permittivity_that_each_adds": null, "other_optical_frequencies_cm-1": [65, 83, 90, 134, 145, 146, 160, 168, 197, 201, 214, 220, 254, 264, 270, 277, 288, 290, 390, 401, 404, 437, 506, 509], "highest_polar_longitudinal_frequency_cm-1": 590}, "measured": ["Measured: refractive index 1.368 (β, at 589 nm, in the basal plane)."], "ground_state": {"method": "r²SCAN", "program": "dft", "energy_above_hull_meV_per_atom": 0, "magnetic_order": "none"}, "notes_on_the_results": {"notes": ["The static permittivity is too unsure to count as a result. A polar vibration, at 25 cm⁻¹, is too near zero to tell whether the crystal would distort, since for such a vibration a real frequency under 30 cm⁻¹ can't be told from an imaginary one. As calculated, the static permittivity would be 7.10 along b, and from 6.60 to 67.1 in the plane of a and c, with a mean of 26.9. The polar vibrations' mean frequency, weighted by what each adds and taken over inverse squares, is only roughly 28 cm⁻¹.", "The lowest optical vibration's kinetic energy is 67% F and 25% Na, and the highest one's 51% F and 48% Sc.", "The structure's symmetry forbids piezoelectricity."], "on_the_method": {"known_error": "In our tests against measurements, in r²SCAN, electronic permittivities under 5, in transition metals' compounds, were typically 10% off (4 crystals)."}}, "run_times": {"this_property": ["r²SCAN DFPT Γ-point phonons, permittivity and Born charges with their ground state (20 atoms, 36 k-points, further k-points of its own for the field's response): 33 s on 16 vCPUs (AMD EPYC)."]}}